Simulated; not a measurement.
{"formula": "CaMg4Zn2", "space_group": "P4_2/mnm", "property": "relaxed structure and formation energy", "method": {"name": "r²SCAN", "program": "dft", "known_error": "On alloys and other crystals with few anions or none in our tests, it missed measured formation enthalpies by 0.05 eV per atom and volumes by 1.5% on average. Its competing phases and elements may have used any of our builds. Put on one zero, their energies agreed within 0.13 meV per atom in nine of ten, but about one magnetic run in fifty ended in another state."}, "notes": ["A learned potential took the relaxation's first steps, and DFT finished it. No distortion of lower symmetry was looked for, except any that an order of spins or orbitals brings, so the crystal may be unstable against one.", "The hull is built from a list of measured and predicted phases of these elements, in the same method. Most of those were relaxed by a learned potential and then loosely by DFT, which in a few left the potential's cell as it was.", "The states at the Fermi level are averaged over about 0.1 eV.", "The formation energy is relative to fcc Ca, hcp Mg and hcp Zn."], "values": {"formation_energy_eV_per_atom": -0.124, "energy_above_hull_meV_per_atom": 17, "cohesive_energy_eV_per_atom": 1.82, "band_gap_eV": 0.0, "states_at_fermi_level_per_eV_per_atom": 0.55, "unenhanced_sommerfeld_coefficient_mJ_per_K2_per_mol_of_atoms": 1.29, "density_g_per_cm3": 2.85, "volume_Å3_per_atom": 22.31, "magnetic_order": "none", "dimensions_of_bonding": 3, "is_polar": false, "nearest_neighbours_Å": {"Mg–Zn": 2.78, "Ca–Zn": 3.31}, "neighbours": {"Ca": "6 Zn (2 at 3.31 and 4 at 3.42 Å) and 12 Mg (4 at 3.63 and 8 at 3.71 Å)", "Mg": "3 Zn (1 at 2.78 and 2 at 2.80 Å), 6 Mg (1 at 2.92, 1 at 3.06 and 4 at 3.13 Å) and 3 Ca (1 at 3.63 and 2 at 3.71 Å)", "Zn": "6 Mg (2 at 2.78 and 4 at 2.80 Å) and 3 Ca (1 at 3.31 and 2 at 3.42 Å)"}, "lowest_mixture_of_other_formulas": [{"formula": "CaMg2Zn", "space_group": "Cmcm", "share_of_atoms": 0.429, "formation_energy_eV_per_atom": -0.175, "structure_is_from": "OQMD"}, {"formula": "Mg", "share_of_atoms": 0.321}, {"formula": "CaMgZn5", "space_group": "Pnma", "share_of_atoms": 0.25, "formation_energy_eV_per_atom": -0.263, "structure_is_from": "Alexandria"}], "energy_above_that_mixture_meV_per_atom": 17}, "structure": {"cell": {"a": 8.308, "c": 4.525}, "sites": [["Ca", "2a", 0, 0, 0], ["Mg", "8i", 0.1589, 0.5925, 0], ["Zn", "4f", 0.2819, 0.2819, 0]], "relaxed_in": "r²SCAN", "before_relaxation": {"source": "a calculated one from the Alexandria database", "space_group": "P4_2/mnm", "cell": {"a": 8.544, "c": 4.374}, "sites": [["Ca", "2a", 0, 0, 0], ["Mg", "8i", 0.1637, 0.5886, 0], ["Zn", "4f", 0.2867, 0.2867, 0]]}}, "notes_on_the_results": {"notes": ["Another structure of this formula, one from Alexandria in space group Cmmm, lies 1 meV per atom below the crystal, which counts as a tie, and has nearly the same volume.", "No moments survive from a start with parallel spins."]}, "run_times": {"relaxation_and_ground_state": ["The learned potential PET-MAD, first guess at the structure, which DFT may not use (14 atoms): 12 s on 4 vCPUs (Intel Xeon).", "r²SCAN single point, 4 runs (14 atoms): from 14 s (108 k-points, light settings) to 30 s (108 k-points, spin-polarised, light settings) on 4 vCPUs, summing to 91 s.", "r²SCAN relaxation, 2 runs (14 atoms): 11 s (160 k-points, 7 steps) and 11 s (300 k-points, 5 steps) on 16 vCPUs (AMD EPYC).", "r²SCAN single point with band energies (14 atoms, 160 k-points, bands at 93 k-points): 15 s on 16 vCPUs (AMD EPYC).", "Together these used 17 vCPU-minutes."]}}